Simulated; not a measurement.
{"formula": "Rb2K3InBr6", "space_group": "C2/m", "property": "spin–orbit splittings at the band edges", "method": {"name": "r²SCAN with spin–orbit coupling", "program": "dft", "known_error": "In our tests on 11 semiconductors with no atom heavier than tellurium, r²SCAN's split-off energies were typically 5% under the measured ones (in Carrier and Wei, arXiv:cond-mat/0403409), while its gaps are usually too narrow, and its spin splittings have had only one test against measurement (Sakano et al., arXiv:1205.3005)."}, "notes": ["The bands, and so the gap, were made self-consistent with spin–orbit coupling, with no atom moved.", "The crystal has an inversion, which with time reversal keeps every level twofold, so no band's spins are split.", "Coordinates of k are in the reciprocal axes of the conventional cell.", "The remaining notes are on the crystal's structure and ground state.", "The gap of a halide in r²SCAN+rVV10 is typically 25 to 35% too narrow, by our tests."], "values": {"r²SCAN_gap_without_the_coupling_eV": 3.62, "r²SCAN_gap_with_the_coupling_eV": 3.58, "valence_top_at": "zone-boundary point k = (1, 0, −0.5)", "conduction_bottom_at": "zone-boundary point k = (0, 0, 0.5)", "valence_spin_splitting_meV": 0, "valence_spin_splitting_coefficient_α_eV_Å": 0, "conduction_spin_splitting_meV": 0, "conduction_spin_splitting_coefficient_α_eV_Å": 0}, "structure": {"cell": {"a": 20.531, "b": 4.69, "c": 9.425, "beta": 103.85}, "sites": [["Rb", "4i", 0.3347, 0, 0.1701], ["K", "2a", 0, 0, 0], ["K", "4i", 0.3333, 0, 0.6667], ["In", "2c", 0, 0, 0.5], ["Br", "4i", 0.164, 0, 0.0897], ["Br", "4i", 0.1671, 0, 0.5729], ["Br", "4i", 0.4964, 0, 0.7506]], "relaxed_in": "r²SCAN+rVV10", "starting_structure": "a calculated one from the Alexandria database"}, "ground_state": {"method": "r²SCAN+rVV10", "program": "dft", "energy_above_hull_meV_per_atom": 21, "magnetic_order": "none"}, "notes_on_the_results": {"notes": ["Without the coupling, neither edge is a threefold level that lies clear of the other bands, so no split-off energy is given."]}, "run_times": {"this_property": ["r²SCAN single point, 2 runs (12 atoms): 10 s (24 k-points) and 25 s (96 k-points) on 4 vCPUs (Intel Xeon).", "r²SCAN single point with band energies, 2 runs (12 atoms, 24 k-points): 4 s (bands at 76 k-points) and 4 s (bands at 48 k-points) on 16 vCPUs (AMD EPYC).", "r²SCAN single point with band energies (12 atoms, 24 k-points, bands at 15 k-points): 17 s on 4 vCPUs (Intel Xeon).", "r²SCAN+SOC single point with band energies (12 atoms, 24 k-points, with a search for the band edges over many further k-points): 9 s on 16 vCPUs (AMD EPYC).", "Together these used 8.0 vCPU-minutes."]}}